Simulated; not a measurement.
{"formula": "Ba4In6O13", "space_group": "Iba2", "property": "core-level binding energy in X-ray photoemission", "of": {"line": "O 1s"}, "method": {"name": "HSE06 without the valence electrons' spin–orbit coupling, with a core electron taken out of one atom in a supercell of 92 atoms, and the valence electrons relaxed (ΔSCF)", "program": "dft", "known_error": "In our tests without moments, this calculation in HSE06 missed 25 measured lines of B to Ti by 0.45 eV on average, mostly on the low side."}, "notes": ["The hole leaves the supercell charged. The DFT code adds 0.42 eV for its periodic images, with the electrons' permittivity of 4.3 to 4.5 that it gives in r²SCAN.", "Counted from the valence band's top, an energy tells as much of that top as of the atom's charge, and a spectrum that is counted from the Fermi level would lie higher.", "The sites of O are numbered as the structure lists them, and a value without a site is the mean over its atoms.", "The energies are the calculation's own, with no measured line to set their scale. In the supercell, the DFT code's search for a lower state of the electrons was off. Satellites, vibrations and surfaces are left out.", "The remaining notes are on the crystal's structure and ground state.", "The gap of an oxide of Zn, Cd, In or tetravalent Sn in r²SCAN is often half the real one."], "values": {"binding_energy_from_the_valence_band_top_eV": 527.29, "binding_energy_from_the_valence_band_top_by_site_eV": {"O1": 528.11, "O2": 526.83, "O3": 527.66, "O4": 526.93, "O5": 527.12, "O6": 527.89, "O7": 526.87}, "counted_from": "the valence band's top"}, "structure": {"cell": {"a": 11.88, "b": 21.009, "c": 5.822}, "sites": [["Ba", "8c", 0.1234, 0.3362, 0], ["Ba", "8c", 0.1313, 0.1559, 0.007], ["In", "8c", 0.1061, 0.4523, 0.5023], ["In", "8c", 0.124, 0.2471, 0.5014], ["In", "8c", 0.1284, 0.0368, 0.5635], ["O", "4a", 0, 0, 0.2895], ["O", "8c", 0.0035, 0.2404, 0.7581], ["O", "8c", 0.0774, 0.4545, 0.8696], ["O", "8c", 0.117, 0.3547, 0.4813], ["O", "8c", 0.1322, 0.1319, 0.4981], ["O", "8c", 0.2195, 0.0351, 0.8968], ["O", "8c", 0.2492, 0.2472, 0.2497]], "relaxed_in": "r²SCAN", "starting_structure": "a calculated one from the Materials Project"}, "ground_state": {"method": "r²SCAN", "program": "dft", "energy_above_hull_meV_per_atom": 32, "magnetic_order": "none"}, "notes_on_the_results": {"notes": ["The same calculation in plain r²SCAN gives a mean of 528.55 eV. Part of that difference is the core's own, and alike in all of the element's crystals."]}, "run_times": {"this_property": ["HSE06 single point (46 atoms, 12 k-points): 2.1 min on 16 vCPUs (AMD EPYC).", "r²SCAN DFPT permittivity and Born charges with their ground state (46 atoms, 48 k-points, 192-point k-mesh for the density and further k-points of its own for the field's response): 11 min on 16 vCPUs (AMD EPYC).", "pydefect, image-charge correction: 2 s on 4 vCPUs (AMD EPYC).", "HSE06 ΔSCF core-level binding energy from a ground state and a spin-polarised core-hole run, 7 runs (92 atoms, 6 k-points): 34 to 52 min each on 32 vCPUs (AMD EPYC), summing to 4.7 h.", "r²SCAN single point (46 atoms, 12 k-points): 30 s on 4 vCPUs (AMD EPYC).", "r²SCAN ΔSCF core-level binding energy from a ground state and a spin-polarised core-hole run, 7 runs (92 atoms, 6 k-points): 2.1 to 5.0 min each on 16 vCPUs, summing to 22 min.", "Together these used 158 vCPU-hours."]}}